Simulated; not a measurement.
{"material": "perovskite SrTiO₃ with 1 Ba for Sr in 4 formula units, as a (110) film clamped to the lattice of SrRuO₃", "wanted": "its permittivity, soft modes and gap, as a capacitor's dielectric", "series": ["perovskite SrTiO₃ with 1 Ba for Sr in 4 formula units, as a (hkl) film clamped to the lattice of SrRuO₃: the film's plane changes", "perovskite SrTiO₃ with n times 1 Ba for Sr, with its cations in a quasi-random order, as a (110) film clamped to the lattice of SrRuO₃: the share changes", "perovskite SrTiO₃ with n times 1 Ba for Sr, in the lowest arrangement found, as a (110) film clamped to the lattice of SrRuO₃: the share changes"], "method": "Plane-wave PAW DFT in VASP 6.6.1 (a patched build, r10), at 0 K and without spin, in a neutral periodic cell, Sr₃BaTi₄O₁₂. It has a cutoff of 600 eV, mostly the GW potentials, a correction for Pulay stress, and 16 k-points, moved a quarter of a step off Γ. The learned potential PET-MAD searched for distortions from 33 shaken starts, and PBEsol relaxed its lowest minimum. Each functional relaxed the atoms and the lattice itself, and went on downhill wherever a vibration at Γ was unstable, alone or with a strain, whose stiffness was taken from the learned potential. So only distortions with this cell's period were tried. The film is a bulk cell with no surfaces, which can stretch and shear out of its plane. Its strain is counted from the stress-free cell's lattice in the same functional, made cubic at its own volume, and is positive in tension. The electrode gives only its lattice, which is relaxed in that functional without spin. The misfit is between the two crystals' lattices, each averaged to its ideal phase's symmetry. Force constants are by central differences: along all 57 directions in PBEsol, and along the soft and polar ones (11 in r²SCAN+rVV10 and 12 in the LDA) in the others, with PBEsol's between the rest. Optical permittivities and Born charges are by perturbation theory, which VASP doesn't have for meta-GGAs. So each permittivity that is labelled r²SCAN+rVV10 has that functional's structure and forces, but PBEsol's optical part and Born charges on that structure. For fields of 1 MV/cm, the atoms are relaxed at fixed strain under the field's forces on their zero-field Born charges, with the symmetry that the field leaves. Gaps are on a finer mesh through Γ. A hybrid's is for the r²SCAN+rVV10 structure, as PBEsol's gap there plus the hybrid's change from it on a coarse mesh. The dielectric-dependent hybrid is PBE0 with its share of exact exchange set to 1 over PBEsol's mean optical permittivity there.", "definitions": "Permittivities are relative and at fixed strain, for one domain with classical ions at 0 K, and have no part from moving walls, hopping defects or carriers. a, b and c are the conventional axes of the ideal perovskite structure, as this cell deforms them. Where it shears them, values along a, b and c are along the three perpendicular directions that lie nearest to them. A mean is a third of the trace. A numerical range is for every force constant being 0.1 eV/Å² stiffer or softer, and a permittivity is given as over a value where a direction that carries a dipole is too flat to resolve. The permittivity between two fields is the change in electric displacement over the change in field, each applied to the relaxed cell. An axis's soft mode is the lowest transverse vibration that gives at least a tenth of the ions' permittivity along it, or else the one that gives most. Where several give about a tenth, a slight change in the forces can change which that is. Even with no strain, a film's plane can split equal vibrations, and so their share. A negative frequency is an imaginary one. A polar distortion is one that allows a polarisation which the ions on their ideal sites wouldn't, and may be only a dopant's off-centring. Shifts are from the nearest ideal sites, less the anions' mean shift. Their polarisation has no part from the electrons, and includes that of the atoms that move around a dopant or vacancy, which isn't ferroelectricity. Space groups hold within 0.012 Å, and coordinations are Hoppe's effective ones. A cell's framework is the bonds of the cations on Ti's sites, up to 1.3 times each one's mean length. The cell counts as its phase while it keeps most of the ideal framework's bonds, gains few others, and keeps roughly its shape, so it may be tilted, distorted, or rebuilt around a dopant.", "known_errors": ["Against measurements, where the first method is judged by marks that were set beforehand. In these checks alone, a cell with any polar distortion counts as having a 1/ε of 0, since none of the measured crystals is ferroelectric.", "1/ε of titanates and KTaO₃ at room temperature, in r²SCAN+rVV10, PBEsol and the LDA: 5 values are off by a mean 46%, 61% and 32%, or with signs −43%, −61% and −12% (mark 20%). That misses. Scored again afterwards, with each polar cell's own permittivity: 5 values are off by a mean 36%, 42% and 32%, or with signs −33%, −41% and −12%.", "1/ε of rutile, titanates and BaZrO₃ under 50 K, in r²SCAN+rVV10, PBEsol and the LDA: 6 values are off by a mean 32%, 49% and 31%, or with signs −27%, −49% and −2.7% (mark 20%). That misses.", "1/ε between undoped oxides or their axes, in r²SCAN+rVV10, PBEsol and the LDA: 20 changes are off by 23%, 24% and 26% of their mean size (mark 50%); the sign is right in 20, 20 and 20 of 20 (mark 80%). That passes. Scored again afterwards, with each polar cell's own permittivity: 20 changes are off by 24%, 26% and 26% of their mean size; the sign is right in 20, 19 and 20 of 20.", "1/ε with doping or alloying, in rutile, perovskites and MgO, where Al in rutile has only a sign, in r²SCAN+rVV10, PBEsol and the LDA: 7 changes are off by 132%, 122% and 136% of their mean size (mark 50%); the sign is right in 8, 5 and 7 of 10 (mark 80%). That misses. Scored again afterwards, with each polar cell's own permittivity: 7 changes are off by 62%, 72% and 63% of their mean size; the sign is right in 8, 6 and 7 of 10.", "Whether a crystal, alloy or strained film is ferroelectric when cold, in r²SCAN+rVV10, PBEsol and the LDA: it's right in 17, 15 and 17 of 19 (mark 80%). That passes.", "Anatase's soft mode under strain, with no measurement on strained rutile, in r²SCAN+rVV10, PBEsol and the LDA: 3 changes are off by 113%, 121% and 62% of their mean size (mark 50%); the sign is right in 3, 3 and 3 of 3 (mark 100%). That misses.", "SrTiO₃'s permittivity between ±1 MV/cm at room temperature, from a fit that is probably extrapolated, and which of two directions in rutile a field lowers more, in r²SCAN+rVV10, PBEsol and the LDA: 1 value is off by 39%, 54% and 17%, or with signs 39%, 54% and 17% (mark 30%); the sign is right in 1, 1 and 1 of 1 (mark 100%). That misses.", "Undoped oxides' soft modes at room temperature, in r²SCAN+rVV10, PBEsol and the LDA: 11 values are off by a mean 17%, 27% and 15%, or with signs −14%, −27% and −9% (mark 15%). That misses.", "Lattice constants from rutile to RuO₂, IrO₂ and SnO₂, in r²SCAN+rVV10, PBEsol and the LDA: 6 changes are off by 10%, 17% and 16% of their mean size (mark 20%); the sign is right in 6, 6 and 6 of 6 (mark 100%). That passes.", "Undoped oxides' lattice constants at room temperature, in r²SCAN+rVV10, PBEsol and the LDA: 12 values are off by a mean 0.2%, 0.3% and 1.2%, or with signs −0.2%, −0.3% and −1.2% (mark 0.5%). That passes.", "Undoped oxides' optical permittivity, which for the first method is PBEsol's on its structure, in r²SCAN+rVV10, PBEsol and the LDA: 7 values are off by a mean 15%, 16% and 15%, or with signs 15%, 16% and 15% (mark 10%). That misses.", "Undoped oxides' gaps, mostly optical ones, in HSE06, the dielectric-dependent hybrid, r²SCAN+rVV10, PBEsol and the LDA: 18 values are off by a mean 8%, 6%, 29%, 42% and 40%, or with signs −2.6%, 3.0%, −29%, −42% and −40% (mark 10%); 11 changes are off by 38%, 20%, 38%, 48% and 43% of their mean size (mark 50%); the sign is right in 10, 11, 10, 9 and 10 of 11 (mark 80%). That passes.", "Undoped SrTiO₃ is slightly ferroelectric here in r²SCAN+rVV10 and PBEsol, but not in the LDA, so a change that undoes this can raise its permittivity. The real crystal isn't polar even when cold, because of its ions' quantum motion, which is left out here.", "A ferroelectric cell's permittivity is that of one frozen domain. So a dopant or strain that makes it more polar can lower it here, and yet raise it at room temperature, by bringing the Curie point nearer. No such permittivity has a check against measurements.", "A finer k-mesh moved a soft mode's force constant by up to 0.1 eV/Å² in rutile, anatase and SrTiO₃, which is about 3% of a permittivity of 100, and 30% of one of 1,000. Equivalent axes can differ by as much. Four cases were repeated whole on finer meshes, which moved their gaps by under 1%.", "In the first 63 repeats in Quantum ESPRESSO, with other potentials, PBEsol's 1/ε differed by a median 3%. Soft crystals differed more: KTaO₃'s permittivity was about 330 here and 2,500 there, and BaO's 109 and 75.", "A doped cell is one arrangement, and not an average over them. So the arrangement, and the cell's shape, can decide the sign of a change, and of a trend with the share.", "The learned potential slightly favours polar forms. Of the first 135 cells that were searched again from another seed, two ended lower, by 1 and 4 meV per formula unit. "], "doubts": ["Some of these results are doubtful; see the notes after them."], "static_permittivity_normal_to_the_film": {"r²SCAN+rVV10": 125, "PBEsol": 108, "LDA": 266}, "static_permittivity_along_a_b_c": {"r²SCAN+rVV10": [152, 152, 610], "PBEsol": [132, 132, 492], "LDA": [337, 337, 620]}, "mean_static_permittivity": {"r²SCAN+rVV10": 305, "PBEsol": 252, "LDA": 431}, "principal_static_permittivities": {"r²SCAN+rVV10": [111, 180, 620], "PBEsol": [96.1, 156, 500], "LDA": [266, 409, 620]}, "optical_permittivity_along_a_b_c": {"PBEsol on the r²SCAN+rVV10 structure": [6.15, 6.15, 6.3], "PBEsol": [6.1, 6.1, 6.26], "LDA": [6.32, 6.32, 6.41]}, "normal to the film": {"static_permittivity's_numerical_range": {"r²SCAN+rVV10": [117, 135], "PBEsol": [102, 116], "LDA": [238, 340]}, "permittivity_between_fields_of_±1_MV_per_cm": {"r²SCAN+rVV10": 318, "PBEsol": 342, "LDA": 286}, "polarisation_gained_in_each_field_uC_per_cm2": {"r²SCAN+rVV10": [48.7, 7.46], "PBEsol": [53.48, 6.98], "LDA": [38.7, 11.74]}, "energy_stored_in_each_field_J_per_cm3": {"r²SCAN+rVV10": [3.26, 3.29], "PBEsol": [2.73, 3.17], "LDA": [4.99, 4.8]}}, "soft_mode_along_a_b_c_per_cm": {"r²SCAN+rVV10": [107, 107, 63], "PBEsol": [102, 102, 68], "LDA": [77, 77, 63]}, "its_share_of_the_ions'_permittivity": {"r²SCAN+rVV10": [0.29, 0.29, 0.97], "PBEsol": [0.24, 0.24, 0.94], "LDA": [0.51, 0.51, 0.96]}, "the_cell's_lowest_and_highest_optical_vibration_per_cm": {"PBEsol": [40, 819]}, "gap_eV": {"r²SCAN+rVV10": 2.36, "PBEsol": 1.98, "LDA": 1.88, "HSE06": 3.47, "dielectric-dependent hybrid": 3.4}, "dielectric-dependent_hybrid's_share_of_exact_exchange": 0.161, "space_group": {"r²SCAN+rVV10": "Pm, with a polar distortion", "PBEsol": "Pm, with a polar distortion", "LDA": "Pmm2, with a polar distortion"}, "a_b_c_A": {"r²SCAN+rVV10": [3.923, 3.923, 3.91], "PBEsol": [3.917, 3.917, 3.9], "LDA": [3.878, 3.878, 3.864]}, "angles_deg": {"r²SCAN+rVV10": [90.0, 90.0, 89.6], "PBEsol": [90.0, 90.0, 89.5], "LDA": [90.0, 90.0, 89.6]}, "volume_per_formula_unit_A3": {"r²SCAN+rVV10": 60.17, "PBEsol": 59.83, "LDA": 58.1}, "mean_polar_shift_of_Ti_along_a_b_c_A": {"r²SCAN+rVV10": [-0.063, -0.063, 0.026], "PBEsol": [-0.071, -0.071, 0.029], "LDA": [-0.039, -0.039, 0.0]}, "polarisation_of_the_ions'_shifts_by_formal_charges_uC_per_cm2": {"r²SCAN+rVV10": 13.4, "PBEsol": 15.6, "LDA": 8.4}, "mean_angle_at_the_anions_that_join_octahedra_deg": {"r²SCAN+rVV10": 175.6, "PBEsol": 174.9, "LDA": 176.1}, "as_a_film": {"normal_along_a_b_c": [0.71, 0.71, 0.0], "electrode's_a_A": {"r²SCAN+rVV10": [3.91], "PBEsol": [3.9], "LDA": [3.864]}, "strain_of_a_that_sets_the_plane_percent": {"r²SCAN+rVV10": [-0.37], "PBEsol": [-0.45], "LDA": [-0.39]}, "mean_stress_in_the_plane_GPa": {"r²SCAN+rVV10": -1.1, "PBEsol": -1.3, "LDA": -1.4}, "energy_over_the_stress-free_cell_meV_per_formula_unit": {"r²SCAN+rVV10": 1.2, "PBEsol": 1.7, "LDA": 1.6}}, "what_explains_them_in_r²SCAN+rVV10": {"by_element": {"Ba": {"mean_bond_A": 2.793, "shortest_bond_A": 2.743, "coordination": 12.0, "largest_shift_A": 0.05, "mean_PBEsol_born_charge_along_a_b_c_e": [2.76, 2.76, 2.73]}, "Sr": {"mean_bond_A": 2.759, "shortest_bond_A": 2.694, "coordination": 11.9, "largest_shift_A": 0.08, "mean_PBEsol_born_charge_along_a_b_c_e": [2.57, 2.57, 2.56]}, "Ti": {"mean_bond_A": 1.951, "shortest_bond_A": 1.896, "coordination": 5.8, "largest_shift_A": 0.1, "mean_PBEsol_born_charge_along_a_b_c_e": [6.89, 6.89, 7.14]}, "O": {"largest_shift_A": 0.04, "mean_PBEsol_born_charge_along_a_b_c_e": [-3.17, -3.17, -3.25]}}, "framework's_bonds": {"ideal": 24, "lost": 0, "new": 0}, "valence_edge": {"over_the_mean_potential_at_the_oxygen_cores_eV": 122.19, "elements'_shares": {"O": 0.99}}, "conduction_edge": {"over_the_mean_potential_at_the_oxygen_cores_eV": 124.55, "elements'_shares": {"Ti": 0.93}}}, "changes": {"from": "perovskite SrTiO₃ with 1 Ba for Sr in 4 formula units, as a (110) film at 0% biaxial strain", "1000 over the static permittivity normal to the film": {"r²SCAN+rVV10": 1.1, "PBEsol": 1.3, "LDA": 0.4, "methods_agree_on_the_sign": "yes"}, "1000 over the mean static permittivity": {"r²SCAN+rVV10": -1.7, "PBEsol": -1.7, "LDA": -0.1, "methods_agree_on_the_sign": "too close to tell"}, "the permittivity between fields of ±1 MV/cm normal to the film": {"r²SCAN+rVV10": 4.0, "PBEsol": 9.0, "LDA": 4.0, "methods_agree_on_the_sign": "too close to tell"}, "the gap, in eV": {"r²SCAN+rVV10": -0.05, "PBEsol": -0.06, "LDA": -0.02, "HSE06": -0.05, "dielectric-dependent hybrid": -0.06, "methods_agree_on_the_sign": "too close to tell"}}, "r²SCAN+rVV10_structure": {"cell_A": [[3.936, 3.936, -0.003], [3.91, -3.91, 0.0], [0.0, 0.0, -7.819]], "fractional_positions": {"Ba": "0.9968 0.0000 0.4993", "Sr": "0.9932 0.0000 0.9987; 0.4924 0.5000 0.4984; 0.4929 0.5000 0.9988", "Ti": "0.9892 0.5000 0.7504; 0.9895 0.5000 0.2453; 0.4897 0.0000 0.7503; 0.4900 0.0000 0.2453", "O": "0.0045 0.5000 0.5015; 0.0081 0.5000 0.0010; 0.2574 0.2513 0.7546; 0.5041 0.0000 0.5014; 0.2576 0.2516 0.2475; 0.5050 0.0000 0.0010; 0.2574 0.7487 0.7546; 0.2576 0.7484 0.2475; 0.7537 0.2523 0.7563; 0.7537 0.7477 0.7563; 0.7535 0.2525 0.2458; 0.7535 0.7475 0.2458"}}, "notes_on_the_results": {"doubts": ["The functionals differ more than twofold on the static permittivity normal to the film.", "The functionals end in different space groups, which adds to their differences.", "The dopants have one of several orientations to the film, the same at every strain. In the stress-free cell, PBEsol's permittivity is 111 normal to this plane, and 111 to 317 over the planes that are equivalent without dopants or distortions.", "In r²SCAN+rVV10, PBEsol and the LDA a field of 1 MV/cm seems to switch the cell to another polarisation or form, which may even lie slightly lower, so the permittivity between the fields includes that jump, and may not be reversible.", "In r²SCAN+rVV10, PBEsol and the LDA the cell is polar, so its permittivity may be a frozen ferroelectric's, and far from that at room temperature."]}, "run_times": ["a search with the learned potential PET-MAD, 3 runs (20 atoms): 78 to 113 s each on 16 vCPUs (AMD EPYC, Intel Xeon).", "PBEsol relaxation in VASP, 5 runs (20 atoms): 305 to 1,332 s each on 16 vCPUs (AMD EPYC).", "PBEsol forces on displaced atoms in VASP, 8 runs (20 atoms): 679 to 1,390 s each on 16 vCPUs (AMD EPYC, Intel Xeon).", "r²SCAN+rVV10 relaxation in VASP, 4 runs (20 atoms): 647 to 2,132 s each on 16 vCPUs (AMD EPYC, Intel Xeon).", "PBEsol permittivity and Born charges by perturbation theory in VASP, 3 runs (20 atoms): 690 to 1,253 s each on 16 vCPUs (AMD EPYC, Intel Xeon).", "r²SCAN+rVV10 forces on displaced atoms in VASP, 7 runs (20 atoms): 598 to 952 s each on 16 vCPUs (AMD EPYC, Intel Xeon).", "r²SCAN+rVV10 relaxation under constant forces in VASP, 4 runs (20 atoms): 549 to 1,349 s each on 16 vCPUs (AMD EPYC, Intel Xeon).", "r²SCAN+rVV10 levels on a fine mesh in VASP (20 atoms): 252 s on 16 vCPUs (Intel Xeon).", "PBEsol relaxation under constant forces in VASP, 2 runs (20 atoms): 284 to 506 s each on 16 vCPUs (AMD EPYC, Intel Xeon).", "PBEsol levels on a fine mesh in VASP, 3 runs (20 atoms): 194 to 234 s each on 16 vCPUs (AMD EPYC).", "LDA relaxation in VASP, 3 runs (20 atoms): 311 to 1,963 s each on 16 vCPUs (AMD EPYC, Intel Xeon).", "LDA forces on displaced atoms in VASP, 2 runs (20 atoms): 447 to 679 s each on 16 vCPUs (AMD EPYC, Intel Xeon).", "LDA permittivity and Born charges by perturbation theory in VASP (20 atoms): 772 s on 16 vCPUs (AMD EPYC).", "LDA relaxation under constant forces in VASP, 2 runs (20 atoms): 271 to 513 s each on 16 vCPUs (AMD EPYC).", "LDA levels on a fine mesh in VASP (20 atoms): 146 s on 16 vCPUs (Intel Xeon).", "HSE06 single point in VASP, 2 runs (20 atoms): 311 to 504 s each on 32 vCPUs (AMD EPYC, Intel Xeon).", "dielectric-dependent hybrid single point in VASP (20 atoms): 283 s on 32 vCPUs (Intel Xeon)."]}